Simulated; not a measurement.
{"formula": "AuInGa", "space_group": "F-43m", "property": "Mössbauer parameters", "of": {"nucleus": "197Au"}, "method": {"name": "r²SCAN", "program": "dft", "known_error": "In our tests on ten salts, and no alloy, its splittings missed the measured ones by 0.4 mm/s on average, and by as much where they were small."}, "notes": ["The parameters are for atoms at rest. They are calculated with harder PAW data than usual. Velocities are for the γ ray of 77.3 keV.", "The line was fitted to shifts from −1.47 to +2.45 mm/s, so one outside that range may be further off.", "The values leave out spin–orbit coupling."], "caution": "The crystal's structure or ground state is in some doubt; see the notes after the results.", "structure": {"cell": {"a": 6.365}, "sites": [["Au", "4a", 0, 0, 0], ["In", "4c", 0.25, 0.25, 0.25], ["Ga", "4d", 0.75, 0.75, 0.75]], "relaxed_in": "r²SCAN", "starting_structure": "a calculated one from the Alexandria database"}, "values": {"sites": {"Au": {"isomer_shift_mm_per_s": null, "quadrupole_splitting_mm_per_s": 0}}}, "ground_state": {"method": "r²SCAN", "program": "dft", "energy_above_hull_meV_per_atom": 33, "magnetic_order": "none"}, "notes_on_the_results": {"notes": ["At Au the isomer shift comes out as +4.04 mm/s.", "By Löwdin's projections, Au's d orbitals hold 9.56 electrons. These counts move charge from anions to cations, so they compare only between sites with like neighbours, and to about 0.03 electron.", "The isomer shift is against a source in Pt, from the density at the nucleus by a straight line that is fitted to the measured shifts of 12 sites. It misses those by nearly a fifth of their range, so the shift isn't given as a value.", "The remaining notes are on the crystal's structure and ground state.", "Another structure of this formula, one from OQMD in space group P4/nmm, lies 18 meV per atom below the crystal."]}, "run_times": {"this_property": ["r²SCAN single point with electric field gradients, 2 runs (3 atoms, 800 eV cutoff): 29 s (18×18×18 k-mesh) and 62 s (25×25×25 k-mesh) on 4 vCPUs (AMD EPYC).", "r²SCAN single point (3 atoms, 15×15×15 k-mesh): 13 s on 4 vCPUs (AMD EPYC).", "Together these used 6.9 vCPU-minutes."]}}